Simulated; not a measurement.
{"material": "amorphous Ti₀.₈Ga₀.₂O₁.₆₃N₀.₁₈ on 4H-SiC", "family": "amorphous insulators on GaN and silicon carbide", "design": {"channel": "4H-SiC", "host": "Ti", "guest": "Ga", "share": 0.2, "nitrogen": 0.1}, "what": "band alignment of amorphous Ti₀.₈Ga₀.₂O₁.₆₃N₀.₁₈ on 4H-SiC(0001)", "method": "The line-up is the mean of 10 stacks in r²SCAN, and the insulator's edges are the median of 6 vibrating cells in dielectric-dependent PBE0. All were quenched with the learned potential PET-MAD. The channel's edges are HSE06's, with spin–orbit coupling. The code is our DFT code, but for the channel's lattice and spin–orbit shift and the permittivity, which are VASP's. The interfaces are abrupt, with no interlayer. A stack has a gap if r²SCAN gives it over 0.3 eV at its one k-point. The others are averaged in, and the barriers are unsound if they are the majority. VASP is version 6.6.1, in our patched build r9 for the channel, and our patched build r10 for the permittivity. Stacks and cells of the glass are tested by their structures, with limits of our own, and those that fail are left out of the means. A stack fails if no chain of bonds leads through its insulator, if it holds a molecule of N₂, or if it partly crystallised. A cell of the glass fails for either of the last two reasons, and also counts as partly crystallised if neighbouring cations' bond-order vectors q₆ overlap by over 0.5 on average. One with a bond between two anions is also run in r²SCAN on 2×2×2 k-points, and fails unless it has a gap of at least 0.5 eV there. Any that fail several tests are counted under only one. The method's own check against measurements was made without these tests. A bond between two anions is in 1 of the 6 cells of the glass that count. In 3 of the 6 cells of the glass that count, the conduction edge passes over a different number of empty levels in the snapshot than at rest, so its shift with the vibrations is partly a change of level. PET-MAD gives forces in two ways, as the gradient of its energy and by a quicker direct prediction, which needn't agree with it. The glass alone was quenched with the gradient. The stacks, and the glasses in the method's own check against measurements, were quenched with the direct forces. On average, the middles of the stacks' films are 94% as dense as the glass. The optical permittivity is from r²SCAN in VASP.", "check_against_measurements": {"summary": "Barriers for holes were compared with 18 photoemission values from three groups, mostly of simple oxides on GaN. A change of insulator within one group's values was 0.63 eV off, against 1.03 eV for predicting no change, but among the metal oxides alone it was hardly better than predicting no change. Barriers for electrons failed the same check (1.6 eV off, no better than no change), and oxynitrides, the interface's own dipole and the other properties are unchecked.", "properties": {"barrier for holes": {"bar": "missed, with an error in a change of 0.63 eV, where 0.5 was allowed and predicting no change gives 1.03", "least_change_taken_as_resolved": "0.65 eV"}}, "failed": {"barrier for electrons": "an error in a change of 1.63 eV, against a bar of 0.50 and 1.60 for predicting no change"}}, "known_limit": "Against 12 measured cases on GaN and SiC, ten of this method's conduction edges were within about 0.8 eV, as often high as low. MgO's was about 3 eV too low, and that of an oxide of Al and Ti 1.5 eV too high. So a change in the barrier for electrons between insulators was no better than predicting none.", "caveats": ["By our own rule, a cell is partly crystallised if its cations' strongest Bragg peak is over half a perfect crystal's. Glassy ones have 0.15 to 0.4 of it, and some lie between.", "The hybrid's gaps of these glasses can miss those of real films by about 2 eV either way. Silica's is 9.9 eV against a measured 8.9 (Afanas'ev and Stesmans, 2000), and MgO's barriers on GaN are 2.3 eV for holes and 0.1 for electrons, against a measured 1.2 and 2.8 (Supardan and colleagues, 2019)."], "percent_of_stacks_with_a_gap": 100.0, "channel_gap_ev": 3.137, "values": {"electron_barrier_ev": -0.42, "hole_barrier_ev": 1.554, "insulator_gap_ev": 4.272, "density_g_cm3": 3.681, "optical_permittivity": 4.851}, "standard_errors_of_sampling": {"electron_barrier_ev": 0.112, "hole_barrier_ev": 0.132, "insulator_gap_ev": 0.125, "density_g_cm3": 0.036, "optical_permittivity": 0.107}, "tests_of_the_structures": {"stacks": {"calculated": 10, "passed": 10}, "cells_of_the_glass": {"calculated": 6, "passed": 6}}, "definitions": "The barrier for holes is the channel's valence edge less the insulator's, and that for electrons is the insulator's conduction edge less the channel's. By our own rule, the glass's valence edge passes over one filled level for every 20 anions, which in oxides usually puts it 0.2 to 0.7 eV under the highest, and with nitrogen can put it further. Its conduction edge passes over up to as many empty levels that are spread over fewer than ten atoms.", "run_times": ["r²SCAN and HSE06 on the channel's crystal in our DFT code (8 atoms): 8 s on 16 vCPUs (Intel Xeon).", "melt and quench of the insulator on the channel with PET-MAD, 10 runs (278 atoms): 1,010 to 2,592 s each on 16 vCPUs (AMD EPYC).", "r²SCAN relaxation of the stack in our DFT code, 10 runs (374 atoms): 169 to 728 s each on 16 vCPUs (Intel Xeon).", "melt, quench and vibrations of the glass with PET-MAD, on its energy's gradient, 6 runs (112 atoms): 4,351 to 4,649 s each on 4 vCPUs (AMD EPYC).", "r²SCAN relaxation of the glass in our DFT code, 6 runs (112 atoms): 147 to 460 s each on 16 vCPUs (AMD EPYC, Intel Xeon).", "levels of the glass in our DFT code, once with HSE06 and twice with dielectric-dependent PBE0, 6 runs (112 atoms): 397 to 775 s each on 16 vCPUs (AMD EPYC, Intel Xeon).", "r²SCAN bands of the glass on 2×2×2 k-points in our DFT code (112 atoms): 45 s on 16 vCPUs (Intel Xeon)."]}